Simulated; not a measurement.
{"formula": "CaCu2S2", "space_group": "P-3m1", "property": "point defect", "of": {"defect": "S vacancy"}, "method": {"name": "HSE06 supercell at one k-point, with the atoms held where r²SCAN left them after a search in PBEsol, and corrected for its size", "program": "VASP 6.6.1, with our DFT code for the band gap and the permittivities, and pydefect 0.10.1 for the correction", "known_error": "Seven anion vacancies' levels were 0.5 eV from measured ones on average."}, "notes": ["Charges from +2 to −4 were calculated, in a supercell of 60 atoms whose images lie 10.1 Å apart. There, at one mean-value k-point, away from Γ, VASP relaxed 18 defect structures with PBEsol, and then, with r²SCAN, the best at each charge that the defect held. A relaxation stops, often at its first step in the second functional, once it is predicted to gain under 4 meV more in the first or 8 meV in the second, and that gain is counted. One that runs out of steps may have up to 50 meV left. The size correction (after Kumagai and Oba) uses a static permittivity of 12.3 to 13.0 by axis.", "The remaining notes are on the crystal's structure and ground state.", "r²SCAN puts Cu's and Ag's filled d levels too high, so such a compound's gap is typically 0.6 to 1.1 eV too narrow, and can close."], "caution": "Some of these results are doubtful; see the notes after them.", "values": {"host_band_gap_eV": 2.42, "stable_charges": [2, 0, -1], "further_charges_may_be_stable": true, "transition_levels": [{"charges": "+2/0", "above_valence_band_eV": 0.45, "below_conduction_band_eV": 1.97}, {"charges": "0/-1", "above_valence_band_eV": 2.33, "below_conduction_band_eV": 0.09}]}, "structure": {"cell": {"a": 3.894, "c": 6.506}, "sites": [["Ca", "1a", 0, 0, 0], ["Cu", "2d", "1/3", "2/3", 0.3744], ["S", "2d", "1/3", "2/3", 0.7412]], "relaxed_in": "r²SCAN", "starting_structure": "a measured one from the Crystallography Open Database"}, "ground_state": {"method": "r²SCAN", "program": "our DFT code", "energy_above_hull_meV_per_atom": 17, "magnetic_order": "none"}, "notes_on_the_results": {"notes": ["VASP then ran HSE06 on five of the defect's structures and on the perfect cell, with the atoms held. Those are the states that were stable in r²SCAN or might become so, and the hybrid hasn't tested any other charge. The valence-band top is the perfect cell's highest level, moved by r²SCAN's step from its k-point to the true top, and the gap of 2.4 eV is HSE06's by our DFT code.", "As the Fermi level rises through the gap, the defect's charge goes from +2 to 0, then −1. (+2/0) lies 0.45 eV above the valence-band top and 1.97 eV below the conduction-band bottom. It takes more than one electron at once, but there the charge +1 lies 0.10 eV higher, so near that a negative U isn't shown. (0/−1) lies 2.33 eV above the valence-band top and 0.09 eV below the conduction-band bottom.", "Counting from the valence-band top, the study from r²SCAN's energies, in the same gap, has (+2/0) at 0.52 eV; (0/−1) at 2.12 eV; (−1/−2) at 2.36 eV.", "At a charge of +2, its 4 nearest Cu (at first 2.37 Å away) move by 0.3 to 0.6 Å outwards, and its 3 nearest Ca (at first 2.81 Å away) move about 0.1 Å outwards. At a charge of 0, its 4 nearest Cu (at first 2.37 Å away) move by up to 0.2 Å outwards and 0.8 Å inwards, and its 3 nearest Ca (at first 2.81 Å away) move about 0.05 Å outwards. At a charge of −1, with one unpaired electron and 53% of the atoms' spin on three Cu and one Ca, one Cu atom nearby moves 2.0 Å, into the empty site, and then has 3 Cu at 2.37 to 2.41 Å and 3 Ca at 2.82 to 3.14 Å, while one other Cu atom moves 1.2 Å.", "At a charge of −1 it has in effect become Cu on S's site beside a vacancy of Cu. No barrier to that change was calculated, so a plain vacancy may persist, with other levels. Only the nearest neighbours are listed, so longer bonds may be left out.", "The level (0/−1) lies so near the conduction-band bottom that the charge −1 may not be stable. HSE06 often makes so wide a gap too narrow, by a few tenths of an eV or, in the widest, by over 2 eV, so levels may lie further from one edge or both than is given, and one just inside the true gap may be missed.", "The remaining notes are on the crystal's structure and ground state.", "Only estimates put some other structures of this formula higher, so one may still be lower. They rest partly on a stored DFT result in our DFT code's r²SCAN+rVV10, shifted by a fit to the scale of our DFT code's r²SCAN, and partly on a structure that a learned potential relaxed, and DFT didn't."]}, "run_times": {"this_property": ["Our DFT code, r²SCAN single point (5 atoms, 144 k-points): 5 s on 4 vCPUs (AMD EPYC).", "Our DFT code, HSE06 single point with band energies (5 atoms, 144 k-points, bands at 2 k-points): 21 s on 16 vCPUs (AMD EPYC).", "Our DFT code, r²SCAN single point with band energies (5 atoms, 243 k-points, bands at 4 k-points): 5 s on 4 vCPUs (AMD EPYC).", "Our DFT code, r²SCAN DFPT Γ-point phonons, permittivity and Born charges with their ground state (5 atoms, 196 k-points, further k-points of its own for the field's response): 46 s on 4 vCPUs (AMD EPYC).", "pydefect, finite-size charge corrections, 26 runs: 2 to 3 s each on 4 vCPUs, summing to 59 s.", "Its runs, timed or not, include those on the perfect crystal, and the semilocal search for the defect's structures."]}}